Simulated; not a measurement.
{"formula": "MnZrSe3", "space_group": "C2/m", "property": "altermagnetism and spin splitting", "method": {"name": "r²SCAN", "program": "dft", "known_error": "Its classing of a given order agreed with a second analysis for all 137 antiferromagnets in our tests, so it is as sure as the calculated order and structure."}, "notes": ["These values belong to the calculated collinear order, which may well not be the real one, and another order would have others.", "The remaining notes are on the crystal's structure and ground state.", "r²SCAN can choose the wrong magnetic order, or give one to a crystal that really has none."], "caution": "The crystal's structure or ground state is in some doubt; see the notes after the results.", "structure": {"cell": {"a": 6.604, "b": 11.887, "c": 6.619, "beta": 109.81}, "sites": [["Mn", "4g", 0, 0.1636, 0], ["Zr", "4h", 0, 0.3391, 0.5], ["Se", "4i", 0.2522, 0, 0.2524], ["Se", "8j", 0.2459, 0.3201, 0.2496]], "relaxed_in": "r²SCAN", "starting_structure": "a calculated one from the Alexandria database"}, "values": {"is_altermagnet": false, "largest_spin_moment_within_a_sphere_μB": 4.37}, "ground_state": {"method": "r²SCAN", "program": "dft", "energy_above_hull_meV_per_atom": 85, "magnetic_order": "antiferromagnetic"}, "notes_on_the_results": {"notes": ["In the calculated order, spins are opposed in 1/3 of the Mn–Mn pairs at 3.89 Å. The real crystal's pattern can be another.", "It isn't an altermagnet, since a translation takes one spin's atoms to the other's, which makes the two spins' bands the same at every k-point. None of the orders that were searched is one.", "The remaining notes are on the crystal's structure and ground state.", "Without a U, the gap in r²SCAN of a compound with moments on an open d shell can be several times too narrow."]}}